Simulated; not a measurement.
{"formula": "MnNi2Pt6", "space_group": "C2/m", "property": "altermagnetism and spin splitting", "method": {"name": "r²SCAN", "program": "dft", "known_error": "Its classing of a given order agreed with a second analysis for all 137 antiferromagnets in our tests, so it is as sure as the calculated order and structure."}, "notes": ["In the calculated order, spins are parallel out to 2.76 Å, and opposed in all of the Mn–Ni pairs at 3.77 Å and in none of the Mn–Mn pairs at 3.87 Å. The real crystal's pattern can be another.", "The values leave out spin–orbit coupling.", "The remaining notes are on the crystal's structure and ground state.", "r²SCAN can give a metal moments that are too large, or that the real one lacks, and can choose the wrong order."], "values": {"is_altermagnet": false, "largest_spin_moment_within_a_sphere_μB": 3.93}, "structure": {"cell": {"a": 8.508, "b": 3.874, "c": 8.132, "beta": 106.52}, "sites": [["Mn", "2a", 0, 0, 0], ["Ni", "4i", 0.3324, 0, 0.7765], ["Pt", "4i", -0.0012, 0, 0.6782], ["Pt", "4i", 0.3337, 0, 0.4465], ["Pt", "4i", 0.3344, 0, 0.1048]], "relaxed_in": "r²SCAN", "starting_structure": "a calculated one from the Alexandria database"}, "ground_state": {"method": "r²SCAN", "program": "dft", "energy_above_hull_meV_per_atom": 45, "magnetic_order": "antiferromagnetic"}, "notes_on_the_results": {"notes": ["It isn't an altermagnet, since a translation takes one spin's atoms to the other's, which makes the two spins' bands the same at every k-point. None of the orders that were searched is one."]}}